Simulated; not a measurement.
{"what": "The least recoil energy that knocks H off a surface, as in sputtering and in the ion step of plasma atomic layer etching", "surface": "bare Si(100), with buckled dimers (p(2×2)), then modified (added H: 6 in the cell, or 5.1 per nm²)", "kick": "It's given to the H atom, along the outward normal.", "series": "Other records change the material, its ending, the modifier, its coverage, the kicked atoms or the angle.", "method": "Born–Oppenheimer molecular dynamics in plane-wave PAW DFT, with r²SCAN in VASP, a cutoff of 400 eV and no dipole correction. It has a shifted 2×2 mesh, Gaussian smearing of 0.08 eV, whose free energy it follows, and the PAW files H and Si.", "search": "The kicked atoms are given one common velocity, and the rest start still, at 0 K. Velocity Verlet moves them on VASP's forces, with no thermostat and a time step that keeps each move under about 0.1 Å. As bonds stretch, the electrons are solved again from spin-polarised starts, and a lower state is taken. A trial near the threshold then goes back to about where that state became the lower. The energy that it still gains is added to the outward motion of the kicked atoms and their ligands. A trial ends once the leading atom has turned back, or has come clear, with whatever it carries, by 2.5 Å more than the covalent radii's sum and at least 4 Å, or by 0.8 Å less once it's over the whole slab and pulled by under 0.2 eV/Å. One that does neither in 1.6 ps or 700 steps, or that nears the slab's next image, counts as not leaving. One that is clear counts as leaving if it has energy to spare. That is its kinetic energy along the normal, less the binding that remains and the numerical drift of the total energy, of which a hot molecule, or one with atoms that weren't kicked, is charged only its rise's share. The binding comes from the slab and the fragment calculated apart, each neutral and as it stands. Kicks are tried until one that takes it off and one that doesn't lie within 6%. That assumes that a stronger kick never does less, which can fail where the atom runs into others or can take them with it. Where that seemed likely, a weaker kick was tried too.", "limits": "This is one site and one direction, and counts only the first flight. What leaves is taken to be neutral, and the electrons stay in their lowest state that was found. Their total spin is free to change, which a real flight may be too quick for, and would then cost more. There are no vibrations, which would spread the threshold, and no spin–orbit coupling, which would lower it for a heavy open-shell atom. It isn't the ion energy at which sputtering begins, since an ion passes on only part of its energy, and that has to be turned outwards.", "check_against_measurements": "Three thresholds in r²SCAN were checked against electron-beam damage. A threshold's largest part is the energy to free an atom, which was checked by 24 elements' cohesive energies, without zero-point or spin–orbit terms. In r²SCAN those are a mean of 0.36 eV (6%) off, and the differences between elements 0.51 eV (25%), of which 94% have the right sign. The three thresholds meet the marks that were set beforehand, but those differences miss theirs, of 20%, so a comparison between elemental solids is rough. Its bonds to other elements weren't checked.", "slab": "H₂₂Si₅₆, over 118 Å². The slab was cut from the bulk crystal, with 7 atomic layers and an H-capped back. The lowest 2 layers and their H are held. Of the surface before its modification: The p(2×2) buckling stands in for the real face's closely related c(4×2). The modified layer is the lowest, in r²SCAN+rVV10 in our DFT code, of those that learned potentials proposed after 5,100 trial structures. A plasma leaves a layer that is less ordered, and often thicker. Its lattice is r²SCAN+rVV10's, from our DFT code. Its free atoms were relaxed in r²SCAN in VASP, to a largest force of 0.03 eV/Å.", "threshold_in_r²SCAN": {"eV": 3.61, "between_eV": [3.514, 3.707], "found": "as the middle of those two kicks, to within 2.7%", "the_H_leaves_just_above_it_as": "H", "ratio_to_the_frozen_removal_energy": 1.03}, "the_kicked_atoms": {"about": "In r²SCAN, before the kick. Bonds are judged by distance, up to 1.25 times the covalent radii's sum, but none is counted between a compound's cations, and only one for an H on a non-metal. Bader's charges scatter by about 0.1 e between like atoms, and divide a bond between the host's own atoms unreliably.", "kicked_mass_Da": 1.0, "depth_of_the_H_under_the_highest_atom_Å": 0.0, "bonds_to_the_rest_Å": {"H–Si": [1.49]}, "Bader_charges_e": {"the_kicked_H": -0.61, "mean_of_the_atoms_that_hold_it": {"Si": 0.69}}, "the_slab's_gap_on_these_k_points_eV": 1.06}, "frozen_removal_energy": {"about": "The energy to take the kicked atoms far away with every atom frozen, theirs and the slab's, as single points on the r²SCAN structure. The slab and the free atoms are each neutral, and each the lowest that a few starting spins led to. The other methods start from r²SCAN's electronic states, and only rVV10 has long-range dispersion. Nothing relaxes, so it's more than a desorption energy.", "eV": {"r²SCAN": 3.51, "r²SCAN+rVV10": 3.52, "PBEsol": 3.51, "RPBE": 3.35, "HSE06": 3.49}, "the_methods": "agree that it costs energy", "spread_eV": 0.17, "spread_%_of_r²SCAN's": 4.8, "moments_in_r²SCAN_μB": {"free H": 1, "the slab that is left": 1.0}}, "trials_in_r²SCAN": [{"kick_eV": 3.514, "outcome": "the H turned back", "after_fs": 42, "steps_calculated": 40, "highest_rise_Å": 2.23, "gained_by_changes_of_spin_state_eV": 0.03, "drift_of_the_total_energy_%_of_the_kick": -0.1}, {"kick_eV": 3.707, "outcome": "H leaves", "after_fs": 20, "steps_calculated": 33, "highest_rise_Å": 2.37, "kinetic_energy_along_the_normal_eV": 0.18, "binding_that_remains_eV": 0.08, "spare_eV": 0.09, "gained_by_changes_of_spin_state_eV": 0.03, "drift_of_the_total_energy_%_of_the_kick": 0.0}, {"kick_eV": 5.208, "outcome": "H leaves", "after_fs": 10, "steps_calculated": 30, "highest_rise_Å": 2.31, "kinetic_energy_along_the_normal_eV": 1.73, "binding_that_remains_eV": 0.09, "spare_eV": 1.64, "gained_by_changes_of_spin_state_eV": 0.04, "drift_of_the_total_energy_%_of_the_kick": 0.0}], "the_slowest_flight_that_left": {"about": "In r²SCAN, after the kick of 3.707 eV. The rise, the kinetic energy and the pull are along the normal, for the centre of mass of the kicked atoms with any ligands that hung on them, less any that have broken away. Their moment is that within the PAW spheres, which hold only part of it.", "columns": ["fs", "rise_Å", "kinetic_energy_eV", "the_cell's_potential_energy_eV", "pull_back_eV_per_Å", "moment_μB"], "rows": [[2.13, 0.53, 2.61, 1.09, 2.89, 0.0], [4.93, 1.05, 1.2, 2.46, 2.38, 0.0], [9.1, 1.56, 0.53, 3.1, 0.81, 0.32], [15.05, 2.05, 0.26, 3.37, 0.34, 0.36]], "hardest_pull_eV_per_Å": 2.89, "at_a_rise_of_Å": 0.53, "as_H_comes_clear": {"angle_from_the_normal_deg": 27, "kinetic_energy_of_its_sideways_motion_eV": 0.05, "kinetic_energy_of_the_slab_eV": 0.03, "largest_move_of_an_atom_of_the_slab_Å": 0.08}}, "least_energy_of_a_particle_that_could_give_the_kick": {"about": "By the kinematics of one elastic head-on collision, from the r²SCAN threshold. They hold only for one direct hit from behind the atom, as by an electron that has crossed a thin foil, and aren't thresholds for a plasma's ions.", "an_ion_eV": {"He": 5.62, "Ne": 19.9, "Ar": 37.6, "Kr": 76.9, "Xe": 119.0}, "an_electron_keV": 1.66}, "tests_of_the_method": {"The frozen removal energy in r²SCAN on a Γ-centred 3×3 mesh": {"eV": 3.51, "difference_eV": 0.0, "difference_%": 0.0}}, "structure": {"about": "In Å, with atoms counted from 0.", "cell": [[10.872, 0.0, 0.0], [0.0, 10.872, 0.0], [0.0, 0.0, 24.3]], "symbols": ["Si", "Si", "Si", "Si", "Si", "Si", "Si", "Si", "Si", "Si", "Si", "Si", "Si", "Si", "Si", "Si", "H", "H", "H", "H", "H", "H", "H", "H", "H", "H", "H", "H", "H", "H", "H", "H", "Si", "Si", "Si", "Si", "Si", "Si", "Si", "Si", "Si", "Si", "Si", "Si", "Si", "Si", "Si", "Si", "Si", "Si", "Si", "Si", "Si", "Si", "Si", "Si", "Si", "Si", "Si", "Si", "Si", "Si", "Si", "Si", "Si", "Si", "Si", "Si", "Si", "Si", "Si", "Si", "H", "H", "H", "H", "H", "H"], "positions": [[5.436, 5.436, 2.928], [8.154, 8.154, 2.928], [5.436, 0.0, 2.928], [8.154, 2.718, 2.928], [0.0, 5.436, 2.928], [2.718, 8.154, 2.928], [0.0, 0.0, 2.928], [2.718, 2.718, 2.928], [9.513, 6.795, 4.287], [1.359, 9.513, 4.287], [9.513, 1.359, 4.287], [1.359, 4.077, 4.287], [4.077, 6.795, 4.287], [6.795, 9.513, 4.287], [4.077, 1.359, 4.287], [6.795, 4.077, 4.287], [4.622, 4.638, 2.007], [6.25, 6.233, 2.007], [7.356, 7.339, 2.007], [8.951, 8.968, 2.007], [4.644, 10.056, 2.0], [6.227, 0.815, 2.0], [7.338, 1.927, 2.0], [8.969, 3.509, 2.0], [0.791, 6.251, 2.0], [10.08, 4.62, 2.0], [3.533, 8.945, 2.0], [1.903, 7.362, 2.0], [0.814, 0.798, 2.007], [10.057, 10.074, 2.007], [1.92, 1.904, 2.007], [3.515, 3.532, 2.007], [8.18, 5.409, 5.649], [0.023, 8.13, 5.642], [8.127, 0.032, 5.64], [10.847, 2.742, 5.646], [2.686, 5.462, 5.64], [5.419, 8.17, 5.647], [2.741, 10.849, 5.646], [5.459, 2.695, 5.642], [1.349, 6.79, 7.092], [4.082, 9.507, 7.081], [1.359, 1.359, 6.92], [4.063, 4.074, 6.902], [6.801, 6.789, 6.931], [9.516, 9.527, 6.902], [6.799, 1.369, 7.092], [9.516, 4.073, 7.097], [-0.007, 5.437, 8.509], [2.716, 8.156, 8.479], [0.002, -0.002, 8.231], [2.72, 2.716, 8.231], [5.446, 5.4, 8.23], [8.19, 8.143, 8.23], [5.434, 10.874, 8.479], [8.152, 2.725, 8.509], [4.114, 6.684, 9.723], [6.906, 9.476, 9.722], [4.004, 1.435, 9.724], [6.744, 4.187, 9.762], [9.402, 6.846, 9.762], [1.283, 9.585, 9.724], [9.598, 1.278, 9.731], [1.44, 3.992, 9.731], [3.24, 4.885, 10.963], [6.192, 7.398, 10.488], [2.22, 0.498, 10.943], [4.96, 3.204, 10.949], [7.749, 5.841, 11.146], [10.386, 8.63, 10.949], [8.704, 10.35, 10.963], [0.518, 2.2, 10.95], [2.603, 0.115, 12.334], [11.014, 2.576, 12.345], [8.297, 10.723, 12.349], [5.312, 2.817, 12.347], [2.867, 5.293, 12.349], [10.772, 8.278, 12.347]], "held_atoms": [0, 1, 2, 3, 4, 5, 6, 7, 8, 9, 10, 11, 12, 13, 14, 15, 16, 17, 18, 19, 20, 21, 22, 23, 24, 25, 26, 27, 28, 29, 30, 31], "kicked_atoms": [73], "direction_of_the_kick": [0, 0, 1], "moves_of_over_0.2_Å_by_the_end_of_the_trial_at_3.707_eV": {"H 73": [0.36, -0.36, 2.37]}}, "run_times": ["r²SCAN relaxation in VASP (78 atoms): 243 s on 32 vCPUs (Intel Xeon).", "single point in VASP (r²SCAN), 6 runs (77 to 78 atoms): 63 to 352 s each on 32 vCPUs (AMD EPYC, Intel Xeon).", "single points of a free atom or molecule in VASP, in several spin states (r²SCAN) (1 atoms): 19 s on 16 vCPUs (Intel Xeon).", "a leg of a r²SCAN trajectory in VASP, 3 runs (78 atoms): 1,591 to 3,021 s each on 32 vCPUs (AMD EPYC, Intel Xeon).", "single points in VASP (r²SCAN, r²SCAN+rVV10, PBEsol, RPBE), 2 runs (77 to 78 atoms): 89 to 141 s each on 32 vCPUs (AMD EPYC).", "single points of a free atom or molecule in VASP, in several spin states (r²SCAN, r²SCAN+rVV10, PBEsol, RPBE) (1 atoms): 44 s on 16 vCPUs (Intel Xeon).", "r²SCAN single point in VASP, with Bader's charges by critic2 (78 atoms): 116 s on 32 vCPUs (AMD EPYC).", "single points in VASP (r²SCAN, HSE06), 2 runs (77 to 78 atoms): 438 to 839 s each on 32 vCPUs (AMD EPYC, Intel Xeon).", "single points of a free atom or molecule in VASP, in several spin states (r²SCAN, HSE06) (1 atoms): 64 s on 16 vCPUs (AMD EPYC)."]}